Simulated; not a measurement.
{"formula": "YCu3Fe4O12", "space_group": "Im-3", "property": "surface energy and band edges", "of": {"face": "(2 1 1)", "terminations": ["YFeO2 (out of YCuFe2O2), with O at 0.43 Å and O at 1.09 Å beneath it as cut", "O, with CuFe (out of YCuFe2O2) at 0.66 Å, O at 1.09 Å, O at 1.31 Å, O at 1.74 Å and Cu2Fe2O2 at 2.12 Å beneath it as cut"]}, "method": {"name": "r²SCAN+U (U = 2.5 eV on Fe) on a slab", "program": "dft", "known_error": "Magnets with a gap are untested, and on ten faces of other crystals ionisation energies were on average 0.8 eV too low in r²SCAN and 0.4 eV off in HSE06, and up to 1.7 and 1.1 too low. No slab in those tests had a U."}, "notes": ["The slab was started in the crystal's magnetic order, and no other was tried at the face.", "The band edges are the crystal's own, and leave out the face's states in the gap, which either side may hold.", "The moments are sizes, for each element's outermost atoms, however deep those lie. Each is within a sphere whose radius is about 0.4 of its atom's shortest bond, so a change in that bond at the face changes the value by that alone.", "The cut isn't flat, but goes round some atoms.", "The cut breaks 12.0 Fe–O (1.99 Å), 9.0 Y–O (2.58 Å) and 3.0 Cu–O (1.86 Å) bonds per nm², for the two new faces together.", "The slab's two sides differ, so its energy and stress are their means, and any pair of numbers is in the order of the terminations.", "With a U, the d or f electrons at a face may have several states, and no other was sought.", "The slab is bare and stoichiometric. A learned potential (PET-OMat) chose its cut and starting positions, from which r²SCAN+U relaxed it, with its middle held. A reconstruction may have been missed.", "The remaining notes are on the crystal's structure and ground state.", "The measured crystal that matches it was made under high pressure, and may be only metastable at normal pressure.", "r²SCAN binds monovalent Cu in oxides too weakly against divalent Cu and the metal, by about 0.1 eV for each Cu atom in our test against measurement. So it makes Cu₂O unstable against CuO and Cu, though the real one is stable.", "In our tests on oxides, the gap in r²SCAN with a U missed measured ones by 0.5 eV on average, and was about as often too wide as too narrow.", "r²SCAN+U can choose the wrong magnetic order, or give one to a crystal that really has none."], "caution": "Some of these results are doubtful; see the notes after them.", "values": {"mean_surface_energy_J_per_m2": 1.43, "ionisation_energy_eV": [6.0, 6.64], "electron_affinity_eV": [5.02, 5.67], "filled_surface_states_above_valence_top_eV": 0.28, "empty_surface_states_below_conduction_bottom_eV": 0.44, "mean_tensile_surface_stress_averaged_over_directions_N_per_m": 0.7, "outer_atoms_move_out_from_slab_middle_A": [{"O": 0.13, "Y": -0.33, "Fe": -0.32}, {"O": 0.03}], "moment_within_spheres_of_topmost_atoms_μB": [{"Fe": 3.61}, {"Fe": 3.58}], "their_moment_within_spheres_in_the_crystal_μB": [{"Fe": 3.9}, {"Fe": 3.9}]}, "structure": {"cell": {"a": 7.366}, "sites": [["Y", "2a", 0, 0, 0], ["Cu", "6b", 0, 0.5, 0.5], ["Fe", "8c", 0.25, 0.25, 0.25], ["O", "24g", 0, 0.1648, 0.3085]], "relaxed_in": "r²SCAN+U (U = 2.5 eV on Fe)", "starting_structure": "a measured one from the Crystallography Open Database", "slab": {"atoms": 240, "thickness_A": 18.0, "surface_cell": {"a": 10.42, "b": 12.76, "gamma": 90.0}}}, "ground_state": {"method": "r²SCAN+U", "program": "dft", "energy_above_hull_meV_per_atom": 24, "magnetic_order": "antiferromagnetic"}, "notes_on_the_results": {"notes": ["Relaxing forms new Cu–O bonds of 1.94 Å in place of severed ones.", "The slab has a gap of at most 0.3 eV. That may be because its faces have states of their own or charge passes between them, but also because its d or f electrons have filled other orbitals than in the crystal, so all its values are doubtful.", "HSE06 wasn't run on this slab, and so gives no band edges, but it gives the crystal a gap of 2.07 eV.", "The surface stress isn't converged with thickness: a thinner slab gives 1.1 N/m.", "Another cut of this face, which the learned potential puts about as low or lower, wasn't calculated to the end or failed a check."]}, "run_times": {"this_property": ["The learned potential PET-OMat, first guess at the structure, which DFT may not use (40 atoms): 11 s on 4 vCPUs (AMD EPYC).", "The learned potential PET-OMat, screening and relaxations of candidate slabs, 5 runs: from 9 s (at most 96 atoms) to 3.9 min (at most 196 atoms, 2 faces) on 16 vCPUs (AMD EPYC), summing to 13 min.", "r²SCAN+U single point, 17 runs (spin-polarised): from 40 s (40 atoms, 80 k-points) to 18 min (120 atoms, 64 k-points, cell with vacuum) on 16 vCPUs (AMD EPYC), summing to 98 min.", "r²SCAN+U single point, 3 runs (40 atoms, spin-polarised): from 52 s (36 k-points) to 77 s (32 k-points) on 4 vCPUs (AMD EPYC), summing to 3.1 min.", "r²SCAN+U single point, 2 runs (240 atoms, spin-polarised, cell with vacuum): 11 min (9 k-points) and 33 min (30 k-points) on 32 vCPUs (AMD EPYC).", "r²SCAN+U relaxation in a fixed cell, 6 runs (spin-polarised, cell with vacuum): from 2.3 min (80 atoms, 9 k-points, 6 steps) to 17 min (80 atoms, 20 k-points, 18 steps) on 16 vCPUs (AMD EPYC), summing to 52 min.", "r²SCAN+U relaxation in a fixed cell (240 atoms, 6 k-points, spin-polarised, cell with vacuum, 6 steps): 13 min on 32 vCPUs (AMD EPYC).", "r²SCAN+U single point with band energies, 2 runs (120 atoms, spin-polarised, cell with vacuum): 8.6 min (16 k-points, bands at 20 k-points) and 18 min (48 k-points, bands at 14 k-points) on 16 vCPUs (AMD EPYC).", "r²SCAN+U single point with band energies (40 atoms, 3×3×3 k-mesh, bands at 1 k-point, spin-polarised): 27 s on 4 vCPUs (AMD EPYC).", "r²SCAN+U single point with band energies (240 atoms, 9 k-points, bands at 14 k-points, spin-polarised, cell with vacuum): 20 min on 32 vCPUs (AMD EPYC).", "HSE06 single point with band energies (40 atoms, 3×3×3 k-mesh, bands at 2 k-points, spin-polarised): 62 s on 32 vCPUs (AMD EPYC).", "HSE06 single point (80 atoms, 6 k-points, spin-polarised, cell with vacuum): 16 min on 16 vCPUs (AMD EPYC).", "HSE06 single point (80 atoms, 9 k-points, spin-polarised, cell with vacuum): 11 min on 32 vCPUs (AMD EPYC).", "Together these used 103 vCPU-hours.", "These runs were for 5 cuts of its faces together."]}}